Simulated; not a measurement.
{"film": "Al3Sc", "face": "Al₃Sc(111)", "precursor": "Sc(MeCp)3", "co_reactants": ["Al(CH3)3", "H2"], "abbreviations": {"MeCpH": "1-methylcyclopentadiene, C6H8", "MeCp": "methylcyclopentadienyl, C6H7"}, "about": "A calculated cycle of thermal atomic layer deposition (ALD), in growth on one face of the film itself, so it says nothing of nucleation on another material. Its values are calculated, and use a measurement only where they say so. The precursor and the process may never have been tried, and volatility wasn't calculated. * marks an adsorbed species, (g) a gas and (s) a solid. Formulas show which atoms are joined, and no multiple bonds.", "caveat": "In rev-vdW-DF2's tests of this slab with Cl, CO and an adatom, a finer k-mesh than the energies' moved an energy of adsorption by up to 0.03 eV (2.3%), a wider cell (where the site was the same) by 0.04 eV (2.8%), and more held layers by 0.11 eV (7.6%), where the percentages are of those energies' mean size.", "series": ["Thermal ALD on Al₃Sc(111) with Al(CH3)3 and then H2, in which the metal's precursor changes", "Thermal ALD on Al₃Sc(111) from Sc(MeCp)3, in which the co-reactant changes", "Thermal ALD from Sc(MeCp)3 and Al(CH3)3 and then H2, in which the film or its face changes"], "conditions": "Sc(MeCp)3 at 10 Pa for 2 s, then Al(CH3)3 at 100 Pa for 10 s, then H2 at 100 Pa for 10 s, each followed by 5 s in vacuum. Single Al(CH3)3 units are in equilibrium with larger molecules, which are taken to land as such units with no barrier.", "method": {"slab": "The slab was cut from the crystal at rev-vdW-DF2's lattice (a = 4.094 Å), and is 7.3 Å thick, with its lowest 50% of atoms held and Al and Sc outermost. In rev-vdW-DF2 it had the lowest surface energy of 9 endings of 5 low-index faces that aren't polar, each in its smallest cell, at chemical potentials midway between those of the film's equilibria with its two neighbouring solids.", "dft": "Plane-wave PAW DFT in our DFT code. Each adsorbed fragment and each step was calculated alone on a slab about 11 to 14 Å wide. Learned potentials proposed poses and paths, and rev-vdW-DF2 gave the structures and the adsorbates' harmonic vibrations. r²SCAN+rVV10, optB88-vdW and RPBE are single points on those. optB88-vdW is close kin to rev-vdW-DF2, so their agreement shows little. RPBE has no dispersion, and can leave a molecule unbound on those structures, which acts as a false barrier to its landing, so its kinetics means little for bulky precursors.", "network": "The steps were listed by rule: the loss of each ligand, the scissions of small fragments, chosen transfers of H and of ligands, and the ways to volatile products. A step outside that list may be faster. A metal complex or silane that any of our cycles doses is taken only in the pose in which it lands, even where a step makes it on the face. Some have a form that is lower by 0.2 to about 2 eV, so such a step can be far too slow. A larger ligand breaks down only by the one or two routes that a rough search with the learned potential PET-MAD found easiest, and takes H in one order. That choice matters: for one Ru precursor, adding other cycles' carbon fragments cut the growth 7 to 600 times, and the precursor's own deposition thousands of times. The co-reactant by itself runs on all this cycle's steps, which depend on the precursor's ligands, so its own deposit, and whether growth counts as self-limited, can differ greatly between cycles on one face.", "rates": "Harmonic transition-state theory, on the adsorbates' own modes less a saddle's lowest, with those under 50 cm⁻¹ raised to that, and ideal gases with their full entropy. There's no tunnelling, and equivalent paths count once. Diffusion and a molecule's landing in its adsorbed state are assumed to have no barrier. An atom joins or leaves a solid, with no barrier, as a bare adatom. On a flat face a lone one usually lies well above the solid, so the last ligand may leave more easily at a real step or island. A metal atom can also do so with one of the face's O, as at a kink, and in a further run with one halogen. Either can give etching, which may or may not be real. Where DFT's layers of a compound film's own elements, or of Al or Zn, gather into islands, atoms also pass straight between those and the solids, which can speed etching as well as growth, though a step's values are a lone adatom's. Other atoms first have to leave theirs.", "simulation": "Our own mean-field rate equations, with 15 sites a nm² and nothing fitted to measurements, ran from the clean face for up to 100 cycles. Residues can go on building up for thousands, so even a growth that isn't marked as still changing may later fall, or stop. By-products never return, one with a metal, Si or B but no C or H leaves no faster than its vapour pressure in that functional allows (where it isn't also a reactant, and the calculated solids and 100 Pa of O2 can make it up; RPBE's is often many powers of ten above the others', and can give false etching), and the face keeps its structure. In a cycle, residues stay on top and block the face, and a solid that their chemical potentials favour is only noted. The precursor was also run by itself, on the steps that all its cycles on this face share, and once more with its metal's carbides, nitrides, oxides and phosphides free to grow and one atomic layer of the film within reach. Any carbon of its own can also become graphite, with no barrier, in a third such run, and in no other. In those three its own O, and its N except on a nitride, are crowded as its other fragments are. No other solid has a surface of its own, so the model can miss the growth of an oxide that ends a real window. The cycles ended sooner only where they repeated exactly, or were very slow to integrate. Any others are marked as still changing if their deposit varied by over 5% plus 0.005 atoms a nm² in the last 30, unless they swing. A swing's mean can depend on the time steps. The metal and each calculated compound of the film's two elements can grow, with no barrier to nucleation or to mixing, though a bare metal atom reaches a compound only through its pure solid, and one atomic layer of the earlier film can react in each cycle, or in the whole of a reactant's run by itself. Many windows rest on that depth. Bare foreign adatoms that are under 1e-20 a site name no solid, unless the face also holds islands of them, or bare carbon chains.", "crowding": "A fragment's binding weakens as in DFT's layers of it, or of one with the same two or more atoms other than H, and steeply beyond the densest, which a small cell can make too sharp for a large ligand. Any other, and NH3, is raised by the layer's spreading pressure times its van der Waals footprint, and if it's volatile by at most its binding. Any attraction in DFT's layers is left out, unless single atoms gather into islands. A gas with a calculated vapour pressure counts as volatile above 1e-4 Pa, a sharp switch that can itself start or stop the growth. Only this cycle's own layers lend their curves, so another cycle on this face may crowd the same fragment differently. A molecule that may lie on top of the layer takes almost no room, so one that evaporates slowly can pile up past a layer. A metal complex's saddle is raised as its reactants are, and any other by the mean of its two sides. There are no hydrogen bonds between unlike species, so NH3 and H2O are hindered too much. In 5678 of our rev-vdW-DF2 calculations of a fragment or a saddle in a layer of another, made after this rule was chosen, the mean rise was 0.52 eV, and 0.80 eV by this rule, whose mean error was 0.50 eV (77% of the rises' mean size). 40% of those layers were of O, CO, Cl or F, and 75% on pure metals. A full layer can jam, since a step's products need their whole size in it, which can give a false lack of growth. Growth can be very sensitive to those sizes: making one residue 7% smaller cut one cycle's a hundredfold, and giving fragments that differ only in H their own sizes, in place of one, moved some onsets by over 200 K, in several functionals alike. The model also assumes that H crowds only H, that bare metal atoms crowd only each other, that a co-reactant's own O, N, halogen, Si, B, Al or Zn species crowd only each other (but for O beside a halide or oxide precursor), and that all the rest crowd each other. In DFT's layers those groups do crowd each other. The assumption stands in for a real layer's defects and for reactions on top of it, so the groups' amounts can add up to more than a real face holds. One further run has a single group. Where a layer was calculated in two cells, and its lone fragment binds more strongly in the wider one than in the narrower, that gain is left out, as is any smaller repulsion."}, "checks_against_measurements": ["This model missed our pass mark against published processes (70% of each outcome right, and temperatures within 50 K, better than guessing their median and 75% in order). So did an earlier version, whose cases guided its changes. It ran at its own doses, on flat faces, and is fitted to no case, but wasn't built blind to any. Growth counted, self-limited or not, at any temperature that the paper tried, unless one foreign solid stayed favoured. The figures are rev-vdW-DF2's. Its new cases are too few for a pass. Of 6 processes that grew the metal, it grew it in 3, but all of those are just old cases with one more dose. In 6 that grew an oxide or a nitride, it grew no metal, but nothing else either. For 7 precursors, its temperatures of decomposition were a mean 219 K from the published ones (42% of the absolute temperature; +162 K with its sign), or 120 K (23%; +40 K) if their carbon can become graphite, against 85 K for guessing their median. Many of the published ones are only upper bounds, and one is disputed. On the old cases, which are no test of the changes, it grew the metal in 19 of the 24 that did (RPBE in 4, and rev-vdW-DF2 in 2 if every adsorbate crowds every other), and wrongly in 3 of the 11 that didn't. It was off by 78 K (16%; +58 K) in 18 lowest reported temperatures of growth, against 47 K for guessing, and by 267 K (50%; +255 K) in 8 of decomposition, or 126 K (24%; +37 K) with graphite, against 86 K. Temperatures outside 50 to 650 °C count as those ends, and without graphite 9 of the 15 precursors didn't decompose below 650 °C. Most of the processes that grew the metal burn the ligands of Ru, Rh or Ir, and none confirms the model's growth from a chloride, or of a silicide or an aluminide.", "Against the tabulated enthalpies of 26 whole reactions of 12 precursors (halides, carbonyls and RuO₄), for each molecule of precursor, the mean absolute error was 1.57 eV (47% of the mean size) in rev-vdW-DF2, 1.59 (47%) in r²SCAN+rVV10, 1.94 (57%) in optB88-vdW and 1.76 (52%) in RPBE. Every one was too far uphill in every method, so the methods' spread doesn't show this error. VASP repeated three of them in all but RPBE, and was a further 0.05 to 0.36 eV uphill (2% to 13% of the error). In rev-vdW-DF2, 93 differences between them of over 0.3 eV (5.1 on average) were 15% off, and 95% had the right sign. So rev-vdW-DF2 missed our pass mark (0.5 eV and 15%). For 3 that burn two precursors' ligands, the mean absolute error was 5.53 eV (8.9% of the mean size) in rev-vdW-DF2, 4.46 (7.1%) in r²SCAN+rVV10, 5.67 (9.1%) in optB88-vdW and 4.88 (7.8%) in RPBE. So rev-vdW-DF2 missed our pass mark (the same).", "Against 15 barriers of small molecules on Ru, Rh, Ir and NiAl, derived from measurements (three are those of functionals that match molecular beams, one of them RPBE), the mean absolute error was 0.41 eV (46% of the mean size) in rev-vdW-DF2, 0.50 (55%) in r²SCAN+rVV10, 0.35 (39%) in optB88-vdW and 0.16 (18%) in RPBE. On average rev-vdW-DF2 put the 7 from the gas 0.56 eV (77%) too low, the 5 splittings on the surface 0.29 eV (31%) too low and the 3 recombinations 0.28 eV (22%) too high. In rev-vdW-DF2, 29 differences between them of over 0.2 eV (0.87 on average) were 58% off, and 86% had the right sign. So rev-vdW-DF2 missed our pass mark (0.2 eV and 25%, with differences under 50% off and 85% right in sign). RPBE met it. Trends between faces are barely tested. No measured case had a halogen, a precursor or a large ligand, or was on Mo or a silicide.", "Against 9 binding energies of H, O and small molecules on Ru, Rh and Ir, derived from measurements, the mean absolute error was 0.33 eV (29% of the mean size) in rev-vdW-DF2, 0.49 (43%) in r²SCAN+rVV10, 0.33 (29%) in optB88-vdW and 0.29 (25%) in RPBE. In rev-vdW-DF2, all of them were too strong. RPBE's error is mostly that of NH₃ and two alkanes, which it binds too weakly or not at all. In rev-vdW-DF2, 7 differences between them of over 0.2 eV (0.61 on average) were 25% off, and 100% had the right sign. So rev-vdW-DF2 missed our pass mark (0.2 eV and 25%, with differences under 50% off and 85% right in sign). Trends between faces are barely tested. No measured case had a halogen, a precursor or a large ligand, or was on Mo or a compound."], "this_network": {"fragments": 60, "steps": {"with a saddle": 78, "with no saddle on their lowest proposed path": 2, "with an estimated top": 3}, "layers": 10}, "how_steps_are_given": "Each functional's list is the reaction energy and the barrier (electronic, in eV), and log10 of the rate constant per second at 200, 300 and 400 °C. All are for the bare face, and count from reactants that lie apart, so crowding changes them. A rate is the constant times each reactant's coverage, and a landing's is for one site at its dose's pressure. The bonds and the prefactor are rev-vdW-DF2's, and the prefactor goes with the electronic barrier at 300 °C. The lists of fastest steps rank only scissions, chosen transfers and desorption, and not additions or most other reverse steps, which may be faster.", "cycle": {"simulation": "rev-vdW-DF2's at 400 °C", "outcome": "the cycles deposit an excess of the co-reactant's metal, with solid C favoured; the co-reactant by itself, from the clean face, goes on depositing its own metal", "route": "A closed route for one unit of film, which doesn't run at any useful rate. It's pieced together from the commonest steps in any of that simulation's cycles, with a preference for taking up a co-reactant and for ordinary by-products. On balance this route takes up no H2. It builds more of a large ligand than it takes up, by running that ligand's breakdown backwards. That is unlikely to be real, as the listed steps can make few other large molecules.", "net": {"reaction": "Sc(MeCp)3(g) + 3 Al(CH3)3(g) → Al3Sc(s) + 9/2 cyclo[C(CH2)CHCHCHCH](g) + 21/2 H2(g)", "electronic energy, and free energy at 200, 300 and 400 °C with each gas at 1 bar, in eV": {"rev-vdW-DF2": [11.14, 3.7, 2.54, 1.36], "r²SCAN+rVV10": [12.82, 5.38, 4.22, 3.04], "optB88-vdW": [11.56, 4.11, 2.95, 1.78], "RPBE": [10.66, 3.22, 2.06, 0.88]}, "agreement": "The functionals agree on the sign at 300 °C, where they differ by up to 2.16 eV, or 73% of its mean size.", "by_other_methods": {"about": "Enthalpy at 298 K, partly from measurement. The gases and the solid's free atoms are in each method, in Gaussians, with rev-vdW-DF2's vibrations. The atoms condense by their elements' measured enthalpies of sublimation (CRC Handbook, 2000), and a compound forms from its elements in rev-vdW-DF2. It has no spin–orbit coupling, whose lowering of a heavy atom would put deposition further downhill. No rate or simulation uses it. Against the tabulated enthalpies of 12 reductions of gaseous halides and oxides by H₂, the mean absolute error was 0.46 eV (20% of the mean size) in ωB97M-V, 0.55 (23%) in ωB97M(2) and 0.35 (15%) in CCSD(T). So ωB97M-V missed our pass mark (0.5 eV and 15%). On the 26 reactions by which the slabs' methods were checked, the mean absolute error was 0.72 eV (21% of the mean size) in ωB97M-V, 0.85 (25%) in ωB97M(2) and 0.32 (9.4%) in CCSD(T). On the 3 that burn ligands, the mean absolute error was 1.68 eV (2.7% of the mean size) in ωB97M-V, 1.68 (2.7%) in ωB97M(2) and 0.32 (2.1%) in CCSD(T) (on the 1 that gave a value). No scored case had Rh or Ir.", "enthalpy_at_25_°C_eV": {"CCSD(T)": 10.58, "ωB97M-V": 11.3, "ωB97M(2)": 11.14}}}, "doses": [{"dose": "Sc(MeCp)3", "sum": "Sc(MeCp)3(g) + 3 Al* → Al3Sc(s) + 3 cyclo[C(CH2)CHCHCHCH](g) + 3/2 H2(g)", "steps": [{"step": "Sc(MeCp)3(g) → Sc(MeCp)3*", "rev-vdW-DF2": [-1.63, 0.0, 3.7, 3.6, 3.6], "r²SCAN+rVV10": [-1.64, 0.0, 3.7, 3.6, 3.6], "optB88-vdW": [-1.71, 0.0, 3.7, 3.6, 3.6], "RPBE": [-0.14, 0.0, -1.6, -1.6, -1.7]}, {"step": "Sc(MeCp)3* → Sc(MeCp)2* + (MeCp)*", "note": "Its top isn't a converged saddle, but is held where a learned potential's was.", "rev-vdW-DF2": [-0.78, 4.6, 6.0, 7.0], "r²SCAN+rVV10": [-0.76, 0.86, 3.9, 5.4, 6.4], "optB88-vdW": [-0.67, 0.84, 4.1, 5.6, 6.6], "RPBE": [-0.15, 1.33, -1.2, 1.2, 2.9], "log10_prefactor": 12.9}, {"step": "Sc(MeCp)2* → Sc(MeCp)* + (MeCp)*", "note": "Its top is the highest of several saddles.", "rev-vdW-DF2": [-0.1, 0.54, 7.4, 8.4, 9.2], "r²SCAN+rVV10": [-0.1, 0.64, 6.4, 7.6, 8.4], "optB88-vdW": [-0.07, 0.54, 7.5, 8.5, 9.2], "RPBE": [-0.3, 0.35, 9.4, 10.1, 10.6], "bonds_at_the_saddle": "Sc–C 4.23 Å", "log10_prefactor": 13.2}, {"step": "Sc(MeCp)* → Sc(cyclo[C(CH2)CHCHCHCH])* + H*", "rev-vdW-DF2": [0.21, 1.0, 3.6, 5.2, 6.4], "r²SCAN+rVV10": [0.19, 1.09, 2.7, 4.5, 5.7], "optB88-vdW": [0.23, 1.03, 3.3, 4.9, 6.1], "RPBE": [0.54, 1.14, 2.1, 4.0, 5.3], "bonds_at_the_saddle": "C–H 1.75 Å", "log10_prefactor": 14.0}, {"step": "Sc(cyclo[C(CH2)CHCHCHCH])* → Sc* + cyclo[C(CH2)CHCHCHCH]*", "note": "Its top is the highest of several saddles.", "rev-vdW-DF2": [1.16, 1.93, -7.4, -3.8, -1.3], "r²SCAN+rVV10": [1.39, 2.31, -11.5, -7.2, -4.2], "optB88-vdW": [1.19, 1.94, -7.6, -4.0, -1.4], "RPBE": [1.44, 2.21, -10.5, -6.3, -3.4], "bonds_at_the_saddle": "Sc–C 4.13 Å", "log10_prefactor": 13.1}, {"step": "(MeCp)* → cyclo[C(CH2)CHCHCHCH]* + H*", "times": "2", "rev-vdW-DF2": [0.07, 1.32, 0.5, 2.6, 4.2], "r²SCAN+rVV10": [0.02, 1.33, 0.4, 2.5, 4.1], "optB88-vdW": [0.08, 1.35, 0.2, 2.4, 3.9], "RPBE": [0.29, 1.45, -1.0, 1.4, 3.2], "bonds_at_the_saddle": "C–H 1.65 Å", "log10_prefactor": 14.2}, {"step": "cyclo[C(CH2)CHCHCHCH]* → cyclo[C(CH2)CHCHCHCH](g)", "times": "3", "rev-vdW-DF2": [2.49, 2.49, -7.9, -3.4, -0.3], "r²SCAN+rVV10": [2.62, 2.62, -9.3, -4.6, -1.3], "optB88-vdW": [2.45, 2.45, -7.4, -3.0, 0.0], "RPBE": [1.2, 1.2, 5.8, 7.9, 9.3], "log10_prefactor": 18.5}, {"step": "2 H* → H2*", "times": "3/2", "note": "Its top is the highest of several saddles.", "rev-vdW-DF2": [0.59, 1.05, 2.3, 4.3, 5.6], "r²SCAN+rVV10": [0.71, 1.14, 1.3, 3.5, 4.9], "optB88-vdW": [0.6, 1.1, 1.8, 3.8, 5.2], "RPBE": [0.52, 1.03, 2.5, 4.4, 5.8], "bonds_at_the_saddle": "H–H 1.01 Å", "log10_prefactor": 13.5}, {"step": "H2* → H2(g)", "times": "3/2", "rev-vdW-DF2": [0.28, 0.28, 11.8, 12.1, 12.3], "r²SCAN+rVV10": [0.3, 0.3, 11.5, 11.9, 12.2], "optB88-vdW": [0.27, 0.27, 11.9, 12.2, 12.4], "RPBE": [0.09, 0.09, 13.0, 13.1, 13.1], "log10_prefactor": 14.6}, {"step": "Sc* → Sc(s)", "reaction_energy_eV": {"rev-vdW-DF2": -0.43, "r²SCAN+rVV10": -0.4, "optB88-vdW": -0.45, "RPBE": -0.41}}, {"step": "Sc(s) + Al* → ScAl(s)", "reaction_energy_eV": {"rev-vdW-DF2": -1.0, "r²SCAN+rVV10": -1.02, "optB88-vdW": -0.94, "RPBE": -0.97}}, {"step": "1/2 ScAl(s) + Al* → 1/2 Al3Sc(s)", "times": "2", "reaction_energy_eV": {"rev-vdW-DF2": -0.53, "r²SCAN+rVV10": -0.54, "optB88-vdW": -0.47, "RPBE": -0.54}}]}, {"dose": "Al(CH3)3", "sum": "6 Al(s) + 3 Al(CH3)3(g) → 9 Al(CH3)*", "steps": [{"step": "Al(CH3)3(g) → Al(CH3)3*", "times": "3", "rev-vdW-DF2": [-1.07, 0.0, 5.0, 4.9, 4.9], "r²SCAN+rVV10": [-1.15, 0.0, 5.0, 4.9, 4.9], "optB88-vdW": [-1.11, 0.0, 5.0, 4.9, 4.9], "RPBE": [-0.2, 0.0, 1.9, 1.7, 1.6]}, {"step": "Al(CH3)3* → Al(CH3)2* + CH3*", "times": "3", "rev-vdW-DF2": [-0.35, 0.21, 9.8, 10.2, 10.4], "r²SCAN+rVV10": [-0.42, 0.16, 10.3, 10.6, 10.8], "optB88-vdW": [-0.3, 0.25, 9.4, 9.8, 10.1], "RPBE": [-0.28, 0.3, 8.8, 9.4, 9.8], "bonds_at_the_saddle": "Al–C 2.40 Å", "log10_prefactor": 12.0}, {"step": "Al(CH3)2* → Al(CH3)* + CH3*", "times": "3", "rev-vdW-DF2": [0.06, 0.84, 3.7, 5.2, 6.3], "r²SCAN+rVV10": [-0.02, 4.1, 5.6, 6.6], "optB88-vdW": [0.08, 0.87, 3.3, 4.9, 6.0], "RPBE": [0.09, 0.89, 3.2, 4.8, 5.9], "bonds_at_the_saddle": "Al–C 2.23 Å", "log10_prefactor": 12.6}, {"step": "Al(s) → Al*", "times": "6", "reaction_energy_eV": {"rev-vdW-DF2": 0.05, "r²SCAN+rVV10": 0.04, "optB88-vdW": -0.02, "RPBE": 0.1}}, {"step": "Al* + CH3* → Al(CH3)*", "times": "6", "rev-vdW-DF2": [-0.27, 0.94, 4.8, 6.4, 7.6], "r²SCAN+rVV10": [-0.29, 1.08, 3.3, 5.3, 6.6], "optB88-vdW": [-0.29, 0.91, 5.1, 6.7, 7.9], "RPBE": [-0.53, 0.86, 5.6, 7.2, 8.3], "bonds_at_the_saddle": "Al–C 3.01 Å", "log10_prefactor": 14.7}]}, {"dose": "H2", "sum": "9 Al(CH3)* → 6 Al(s) + 3 Al* + 3/2 cyclo[C(CH2)CHCHCHCH](g) + 9 H2(g)", "steps": [{"step": "Al(CH3)* → Al* + CH3*", "times": "9", "rev-vdW-DF2": [0.27, 1.21, 1.0, 3.1, 4.7], "r²SCAN+rVV10": [0.29, 1.36, -0.7, 1.8, 3.5], "optB88-vdW": [0.29, 1.19, 1.2, 3.3, 4.8], "RPBE": [0.53, 1.39, -0.9, 1.6, 3.3], "bonds_at_the_saddle": "Al–C 3.01 Å", "log10_prefactor": 13.8}, {"step": "CH3* → CH2* + H*", "times": "9", "rev-vdW-DF2": [-0.32, 0.99, 3.8, 5.4, 6.5], "r²SCAN+rVV10": [-0.38, 1.02, 3.5, 5.1, 6.3], "optB88-vdW": [-0.34, 1.04, 3.2, 4.9, 6.1], "RPBE": [-0.17, 1.11, 2.5, 4.3, 5.6], "bonds_at_the_saddle": "C–H 1.59 Å", "log10_prefactor": 14.1}, {"step": "CH2* → CH* + H*", "times": "9", "rev-vdW-DF2": [0.47, 1.29, 1.1, 3.2, 4.7], "r²SCAN+rVV10": [0.41, 1.38, 0.0, 2.3, 4.0], "optB88-vdW": [0.41, 1.29, 1.0, 3.2, 4.7], "RPBE": [0.58, 1.33, 0.6, 2.8, 4.4], "bonds_at_the_saddle": "C–H 1.71 Å", "log10_prefactor": 14.5}, {"step": "2 CH* → C2H2*", "times": "3", "rev-vdW-DF2": [-0.45, 0.61, 6.1, 7.3, 8.1], "r²SCAN+rVV10": [-0.24, 0.81, 3.9, 5.5, 6.5], "optB88-vdW": [-0.34, 0.67, 5.4, 6.7, 7.6], "RPBE": [-0.64, 0.54, 6.8, 7.9, 8.6], "bonds_at_the_saddle": "C–C 2.39 Å", "log10_prefactor": 12.6}, {"step": "C2H2* → CHC* + H*", "times": "3", "rev-vdW-DF2": [0.38, 1.45, -0.4, 2.0, 3.7], "r²SCAN+rVV10": [0.25, 1.52, -1.2, 1.4, 3.2], "optB88-vdW": [0.35, 1.47, -0.7, 1.8, 3.5], "RPBE": [0.59, 1.52, -1.3, 1.3, 3.1], "bonds_at_the_saddle": "C–H 1.57 Å", "log10_prefactor": 14.7}, {"step": "CHC* → C2* + H*", "times": "3/2", "rev-vdW-DF2": [-0.21, 0.88, 5.0, 6.4, 7.5], "r²SCAN+rVV10": [-0.19, 1.01, 3.7, 5.4, 6.5], "optB88-vdW": [-0.26, 0.89, 4.9, 6.4, 7.4], "RPBE": [-0.07, 0.99, 3.9, 5.5, 6.7], "bonds_at_the_saddle": "C–H 1.58 Å", "log10_prefactor": 14.2}, {"step": "CHC* + CH* → CHCHC*", "times": "3/2", "rev-vdW-DF2": [-0.67, 0.72, 5.4, 6.8, 7.8], "r²SCAN+rVV10": [-0.4, 0.99, 2.6, 4.5, 5.8], "optB88-vdW": [-0.59, 4.7, 6.2, 7.3], "RPBE": [-0.88, 0.54, 7.3, 8.4, 9.1], "bonds_at_the_saddle": "C–C 2.30 Å", "log10_prefactor": 13.2}, {"step": "CHCHC* + C2* → CCHCHCC*", "times": "3/2", "rev-vdW-DF2": [0.11, 1.05, 1.6, 3.6, 5.0], "r²SCAN+rVV10": [0.17, 1.22, -0.2, 2.1, 3.7], "optB88-vdW": [0.18, 1.04, 1.7, 3.6, 5.0], "RPBE": [-0.28, 1.1, 1.1, 3.2, 4.6], "bonds_at_the_saddle": "C–C 1.93 Å", "log10_prefactor": 12.8}, {"step": "CCHCHCC* + H* → CCHCHCHC*", "times": "3/2", "rev-vdW-DF2": [-0.43, 0.77, 4.5, 5.9, 6.9], "r²SCAN+rVV10": [-0.37, 0.84, 3.8, 5.3, 6.4], "optB88-vdW": [-0.42, 0.85, 3.7, 5.2, 6.3], "RPBE": [-0.5, 0.87, 3.4, 5.0, 6.2], "bonds_at_the_saddle": "C–H 1.49 Å", "log10_prefactor": 12.7}, {"step": "CCHCHCHC* → cyclo[CCCHCHCH]*", "times": "3/2", "rev-vdW-DF2": [-0.82, 0.39, 9.0, 9.7, 10.2], "r²SCAN+rVV10": [-0.81, 0.4, 8.9, 9.7, 10.2], "optB88-vdW": [-0.7, 0.43, 8.6, 9.4, 9.9], "RPBE": [-0.66, 0.41, 8.8, 9.5, 10.1], "bonds_at_the_saddle": "C–C 2.28 Å", "log10_prefactor": 13.1}, {"step": "cyclo[CCCHCHCH]* + CH* → cyclo[C(CH)CCHCHCH]*", "times": "3/2", "rev-vdW-DF2": [-0.12, 1.01, 2.2, 4.0, 5.4], "r²SCAN+rVV10": [-0.04, 1.17, 0.4, 2.6, 4.1], "optB88-vdW": [-0.04, 1.06, 1.6, 3.6, 5.0], "RPBE": [-0.31, 0.98, 2.5, 4.3, 5.6], "bonds_at_the_saddle": "C–C 2.22 Å", "log10_prefactor": 12.9}, {"step": "cyclo[C(CH)CCHCHCH]* + H* → cyclo[C(CH2)CCHCHCH]*", "times": "3/2", "rev-vdW-DF2": [-0.09, 0.99, 2.3, 4.2, 5.5], "r²SCAN+rVV10": [-0.04, 1.06, 1.5, 3.5, 4.9], "optB88-vdW": [-0.04, 1.02, 2.0, 3.9, 5.3], "RPBE": [-0.12, 0.91, 3.1, 4.8, 6.1], "bonds_at_the_saddle": "C–H 1.67 Å", "log10_prefactor": 12.9}, {"step": "cyclo[C(CH2)CCHCHCH]* + H* → cyclo[C(CH2)CHCHCHCH]*", "times": "3/2", "rev-vdW-DF2": [-0.09, 1.44, -1.4, 1.2, 3.1], "r²SCAN+rVV10": [-0.01, 1.52, -2.3, 0.5, 2.5], "optB88-vdW": [-0.07, 1.49, -2.1, 0.7, 2.6], "RPBE": [-0.25, 1.38, -0.9, 1.7, 3.5], "bonds_at_the_saddle": "C–H 1.71 Å", "log10_prefactor": 13.8}, {"step": "cyclo[C(CH2)CHCHCHCH]* → cyclo[C(CH2)CHCHCHCH](g)", "times": "3/2", "values": "as above"}, {"step": "2 H* → H2*", "times": "9", "values": "as above"}, {"step": "H2* → H2(g)", "times": "9", "values": "as above"}, {"step": "Al* → Al(s)", "times": "6", "reaction_energy_eV": {"rev-vdW-DF2": -0.05, "r²SCAN+rVV10": -0.04, "optB88-vdW": 0.02, "RPBE": -0.1}}]}]}, "competing_reactions": {"fastest_steps_of_each_reactant_and_ligand": {"Sc(MeCp)3*": [{"step": "Sc(MeCp)3* → Sc(MeCp)2* + (MeCp)*", "values": "as above"}, {"step": "Sc(MeCp)3* → Sc(MeCp)3(g)", "rev-vdW-DF2": [1.63, 1.63, 2.3, 5.2, 7.2], "r²SCAN+rVV10": [1.64, 1.64, 2.2, 5.1, 7.1], "optB88-vdW": [1.71, 1.71, 1.5, 4.5, 6.7], "RPBE": [0.14, 0.14, 13.0, 13.1, 13.1], "log10_prefactor": 19.5}, {"step": "Sc(MeCp)3* → Sc(cyclo[C(CH2)CHCHCHCH])(MeCp)2* + H*", "rev-vdW-DF2": [-0.34, 1.21, 2.1, 4.1, 5.5], "r²SCAN+rVV10": [-0.32, 1.26, 1.5, 3.6, 5.0], "optB88-vdW": [-0.29, 1.23, 1.9, 3.9, 5.3], "RPBE": [0.68, 1.27, 1.4, 3.5, 5.0], "bonds_at_the_saddle": "C–H 1.68 Å", "log10_prefactor": 14.7}], "Al(CH3)3*": [{"step": "Al(CH3)3* → Al(CH3)2* + CH3*", "values": "as above"}, {"step": "Al(CH3)3* → Al(CH3)3(g)", "rev-vdW-DF2": [1.07, 1.07, 6.8, 8.6, 9.9], "r²SCAN+rVV10": [1.15, 1.15, 5.9, 7.9, 9.3], "optB88-vdW": [1.11, 1.11, 6.4, 8.3, 9.6], "RPBE": [0.2, 0.2, 13.0, 13.1, 13.1], "log10_prefactor": 18.1}], "H2*": [{"step": "H2* → H2(g)", "values": "as above"}, {"step": "H2* → 2 H*", "note": "Its top is the highest of several saddles.", "rev-vdW-DF2": [-0.59, 0.46, 8.2, 8.9, 9.3], "r²SCAN+rVV10": [-0.71, 0.43, 8.6, 9.2, 9.6], "optB88-vdW": [-0.6, 0.5, 7.8, 8.5, 9.1], "RPBE": [-0.52, 0.52, 7.7, 8.4, 8.9], "bonds_at_the_saddle": "H–H 1.01 Å", "log10_prefactor": 12.9}], "(MeCp)*": [{"step": "(MeCp)* → cyclo[C(CH2)CHCHCHCH]* + H*", "values": "as above"}], "CH3*": [{"step": "CH3* → CH2* + H*", "values": "as above"}, {"step": "CH3* → CH3(g)", "rev-vdW-DF2": [2.17, 2.17, -5.7, -1.9, 0.8], "r²SCAN+rVV10": [2.07, 2.07, -4.6, -1.0, 1.6], "optB88-vdW": [2.15, 2.15, -5.4, -1.6, 1.0], "RPBE": [1.66, 1.66, -0.2, 2.7, 4.6], "log10_prefactor": 17.2}]}, "the_precursor_alone": {"about": "One dose and purge of the precursor on the clean face at 400 °C, in rev-vdW-DF2's simulation.", "gases_given_off_less_taken_up_per_nm2": {"H2(g)": 5.8, "Sc(MeCp)3(g)": -0.82, "cyclo[C(CH2)CHCHCHCH](g)": 0.33}, "left_on_each_nm2": {"C2*": 3.8, "C*": 1.7, "Sc(cyclo[C(CH2)CHCHCHCH])*": 0.57, "Al*": 0.16}, "one_of_its_routes": "Sc(MeCp)3(g) → Sc(cyclo[C(CH2)CHCHCHCH])* + 2 cyclo[C(CH2)CHCHCHCH](g) + 3/2 H2(g)", "steps": [{"step": "Sc(MeCp)3(g) → Sc(MeCp)3*", "values": "as above"}, {"step": "Sc(MeCp)3* → Sc(MeCp)2* + (MeCp)*", "values": "as above"}, {"step": "Sc(MeCp)2* → Sc(MeCp)* + (MeCp)*", "values": "as above"}, {"step": "Sc(MeCp)* → Sc(cyclo[C(CH2)CHCHCHCH])* + H*", "values": "as above"}, {"step": "(MeCp)* → cyclo[C(CH2)CHCHCHCH]* + H*", "times": "2", "values": "as above"}, {"step": "cyclo[C(CH2)CHCHCHCH]* → cyclo[C(CH2)CHCHCHCH](g)", "times": "2", "values": "as above"}, {"step": "2 H* → H2*", "times": "3/2", "values": "as above"}, {"step": "H2* → H2(g)", "times": "3/2", "values": "as above"}]}, "by_thermodynamics": {"about": "Each reactant's most favourable overall reaction by itself or with the film, whatever its rate, among the calculated solids and this network's gases, by rev-vdW-DF2's free energy at 300 °C.", "Sc(MeCp)3": {"reaction": "8 Al3Sc(s) + Sc(MeCp)3(g) → 6 Al4C3(s) + 9 ScH2(s) + 3/2 H2(g)", "electronic energy, and free energy at 200, 300 and 400 °C with each gas at 1 bar, in eV": {"rev-vdW-DF2": [-10.09, -10.74, -10.38, -10.03], "r²SCAN+rVV10": [-12.29, -12.94, -12.57, -12.22], "optB88-vdW": [-13.68, -14.34, -13.97, -13.62], "RPBE": [-1.08, -1.73, -1.36, -1.01]}, "agreement": "The functionals agree on the sign at 300 °C, where they differ by up to 12.61 eV, or 132% of its mean size."}, "Al(CH3)3": {"reaction": "Al3Sc(s) + Al(CH3)3(g) → Al4C3(s) + ScH2(s) + 7/2 H2(g)", "electronic energy, and free energy at 200, 300 and 400 °C with each gas at 1 bar, in eV": {"rev-vdW-DF2": [-0.55, -2.01, -2.15, -2.3], "r²SCAN+rVV10": [-0.65, -2.11, -2.25, -2.4], "optB88-vdW": [-0.97, -2.43, -2.57, -2.72], "RPBE": [1.2, -0.26, -0.4, -0.55]}, "agreement": "The functionals agree on the sign at 300 °C, where they differ by up to 2.17 eV, or 118% of its mean size."}, "H2": "none"}, "decomposition_in_the_gas": {"method": "Single points in Gaussian bases in our DFT code, on PBE0-D3(BJ) structures, for the single steps that a search with the learned potential OrbMol-v2 found likeliest. Saddles have transition-state theory's rates, and bonds that break without one a ceiling, from rejoining at every collision. The rates are for 10 Pa of the vapour in 100 Pa of N2, and are forward ones alone, so less is lost where the products rejoin. Surfaces, chains and routes of several steps aren't counted, and can be far faster. Against 5 measured rates of silanes' and aluminium alkyls' eliminations at high pressure, the rates were off by a mean factor of 18.1 in ωB97M-V, 19.8 in PBE0-D3(BJ) and 86.0 in r²SCAN-D4. As free-energy barriers, in ωB97M-V, 8 differences between them of over 0.2 eV (0.68 on average) were 29% off, and 100% had the right sign. So ωB97M-V missed our pass mark (tenfold, with differences under 50% off and 85% right in sign). No transition metal's rate was checked, nor the slowing at low pressure. These rates aren't in the simulation.", "Sc(MeCp)3": {"fastest_at_400_°C": "Sc(MeCp)3 → Sc(MeCp)2 + MeCp", "doubts": ["The total lacks Sc(MeCp)3 → ScH(MeCp)2 + cyclo[C(CH2)CHCHCHCH], which has no rate but may be faster."], "log10 of a ceiling on the calculated channels' forward rate per second at 200, 300 and 400 °C": {"ωB97M-V": [-8.9, -5.0, -1.7], "PBE0-D3(BJ)": [-5.7, -2.4, -0.1], "r²SCAN-D4": [-4.4, -1.4, 0.8], "ωB97M(2)": [-8.0, -4.4, -1.8], "CCSD(T)": [-7.2, -3.8, -1.3]}}, "Al(CH3)3": {"fastest_at_400_°C": "Al(CH3)3 → Al(CH3)2 + CH3", "log10 of a ceiling on the calculated channels' forward rate per second at 200, 300 and 400 °C": {"ωB97M-V": [-21.6, -14.8, -9.9], "PBE0-D3(BJ)": [-18.9, -12.6, -8.1], "r²SCAN-D4": [-17.6, -11.4, -7.1], "ωB97M(2)": [-21.1, -14.3, -9.6], "CCSD(T)": [-20.3, -13.7, -9.0]}}, "H2": {"fastest_at_400_°C": "H2 → 2 H", "log10 of a ceiling on the calculated channels' forward rate per second at 200, 300 and 400 °C": {"ωB97M-V": [-39.8, -31.6, -25.8], "PBE0-D3(BJ)": [-38.0, -30.1, -24.5], "r²SCAN-D4": [-39.4, -31.3, -25.6], "ωB97M(2)": [-39.8, -31.6, -25.8], "CCSD(T)": [-40.2, -31.9, -26.1]}}}}, "simulated_growth": {"about": "Simulated every 25 °C. Growth is the metal's atoms a nm² in the last cycle, and counts from 0.15. It's unlimited, as in chemical vapour deposition, if it's over 30 or if a dose of the precursor by itself still deposits over a quarter as much after 200 to 1,900 s of it, on the shared steps, which lack any traps or routes that this cycle's add. That deposit may then still be changing, by tenfold or more. What one reactant deposits otherwise is named at about that share, and etching is a net loss of the metal. Such rates assume an endless supply of gas. Self-limited growth needn't be saturated, since the cycle may clear the residues that stop a reactant by itself. A window is where growth is self-limited, the metal's share of the deposit is within 9 at.% of the film's, the precursor doesn't go on depositing with its residues, and no foreign solid is named. One is named only if it's favoured at the end of every dose (in unlimited growth, of the precursor's), among the elements and the incomplete set of compounds, nearly all binary, that were calculated. The face also has to hold over one atom a nm² of each of its foreign elements, even if only in whole ligands, so a solid may be favoured within a window too. Of several, the one that gains most for each of its atoms is named, though another may be more stable. All four functionals put every checked deposition from a halide, a carbonyl or RuO4 too far uphill, by about half of its enthalpy's mean size, so a lack of growth, or etching, may be false even where they agree.", "doubt": "Any metal from the precursor by itself grows at this compound face's rates, though it would soon cover the face, so such growth may be false. As the precursor lands, a ligand already lets go of much of its hold on the metal, so its binding includes that, and its first barriers aren't those of the whole molecule. Whether a search finds such a form is partly chance, and can make similar precursors' binding differ by over 2 eV. The precursor's carbon has no sink in the model's main runs, so any that stays shuts the face, and limits the growth by assumption. A lack of deposition by the precursor alone, or a window's upper end, is therefore no sign that it's stable. In the other limit, if its carbon can also become graphite with no barrier, which may be too easy, the precursor alone first goes on depositing at 375 °C in rev-vdW-DF2. Only bare C atoms and chains become graphite, so any other fragments can jam the face, and delay that by over 100 K.", "rev-vdW-DF2": {"outcomes": {"50 °C": "no growth of Al3Sc, with solid Sc4C3 favoured", "75 to 325 °C": "no growth of Al3Sc, with solid C favoured", "350 to 375 °C": "no growth of Al3Sc, with solid C favoured; the co-reactant by itself, from the clean face, goes on depositing its own metal", "400 to 500 °C": "the cycles deposit an excess of the co-reactant's metal, with solid C favoured; the co-reactant by itself, from the clean face, goes on depositing its own metal", "525 to 650 °C": "the cycles deposit an excess of the co-reactant's metal, off the film's composition, with solid C favoured; the co-reactant by itself, from the clean face, goes on depositing its own metal"}, "°C": [100, 150, 200, 250, 300, 350, 400], "Sc in a cycle": [0, 0, 0, 0, 0, 0, 0], "Al in a cycle": [0, 0.11, 0, 0, 0.0086, 0.11, 3.2], "Sc from the precursor alone, with no sink for its carbon": [0, 0, 0, 0, 0, 0.012, 0.015], "Sc from the precursor alone, if its residues can form solids, and its carbon graphite, with no barrier": [0, 0, 0, 0, 0, 0.064, 0.83], "atoms from Al(CH3)3 alone, in one dose after a long exposure of the clean face": [0, 0, 0, 0, 0, 0.24, 0.59], "still_changing_in_the_last_cycle": "150 to 175 and 325 °C", "C left in broken ligands by its first dose": [1.8, 11, 13, 16, 17, 16, 13], "at_375_°C_where_the_cycles_give_no_growth": {"left_on_each_nm2": {"Al*": 14, "cyclo[CCCHCHCH]*": 3.0, "C2*": 0.84, "CCHCHCC*": 0.3}}}, "r²SCAN+rVV10": {"outcomes": {"50 °C": "no growth of Al3Sc, with solid ScH2 favoured", "75 °C": "no growth of Al3Sc, with solid Al4C3 favoured", "100 °C": "no growth of Al3Sc, with solid C favoured", "125 to 150 °C": "no growth of Al3Sc, with solid Al4C3 favoured", "175 to 250 °C": "no growth of Al3Sc, with solid C favoured", "275 to 300 °C": "no growth of Al3Sc, with solid C favoured; the co-reactant by itself, from the clean face, goes on depositing its own metal", "325 to 550 °C": "the cycles deposit an excess of the co-reactant's metal, with solid C favoured; the co-reactant by itself, from the clean face, goes on depositing its own metal", "575 to 650 °C": "the cycles deposit an excess of the co-reactant's metal, off the film's composition, with solid C favoured; the co-reactant by itself, from the clean face, goes on depositing its own metal"}, "°C": [100, 150, 200, 250, 300, 350, 400], "Sc in a cycle": [0, 0, 0, 0, 0, 0, 0], "Al in a cycle": [0, 0, 0.28, 0.1, 0.81, 8.9, 70], "Sc from the precursor alone, with no sink for its carbon": [0, 0, 0, 0, 0, 0, 0], "Sc from the precursor alone, if its residues can form solids, and its carbon graphite, with no barrier": [0, 0, 0, 0, 0, 0, 0], "atoms from Al(CH3)3 alone, in one dose after a long exposure of the clean face": [0, 0, 0, 0, 0.8, 6.7, 6.3], "still_changing_in_the_last_cycle": "200 to 225 °C", "C left in broken ligands by its first dose": [1.2, 5.5, 12, 15, 17, 16, 13], "at_300_°C_where_the_cycles_give_no_growth": {"left_on_each_nm2": {"Al*": 14, "cyclo[CCCHCHCH]*": 2.3, "Al(CH3)*": 1.8, "Sc(cyclo[C(CH2)CHCHCHCH])*": 0.85}, "most_limiting_step": "The face is still slowly filling with C, of which the doses remove less than they bring."}}, "optB88-vdW": {"outcomes": {"50 °C": "no growth of Al3Sc, with solid ScH2 favoured", "75 °C": "no growth of Al3Sc, with solid Sc4C3 favoured", "100 °C": "no growth of Al3Sc, with solid Sc2C3 favoured", "125 to 325 °C": "no growth of Al3Sc, with solid C favoured", "350 to 375 °C": "no growth of Al3Sc, with solid C favoured; the co-reactant by itself, from the clean face, goes on depositing its own metal", "400 °C": "the cycles deposit an excess of the co-reactant's metal, with solid C favoured; the co-reactant by itself, from the clean face, goes on depositing its own metal", "425 to 550 °C": "the cycles deposit an excess of the co-reactant's metal, with solid C favoured; the co-reactant by itself, from the clean face, goes on depositing its own metal; the precursor by itself deposits more if its residues can form Sc2C3", "575 to 600 °C": "the cycles deposit an excess of the co-reactant's metal, off the film's composition, with solid C favoured; the co-reactant by itself, from the clean face, goes on depositing its own metal; the precursor by itself deposits more if its residues can form Sc2C3", "625 to 650 °C": "the cycles deposit an excess of the co-reactant's metal, off the film's composition, with solid Al4C3 favoured; the co-reactant by itself, from the clean face, goes on depositing its own metal; the precursor by itself deposits more if its residues can form Sc2C3"}, "°C": [100, 150, 200, 250, 300, 350, 400], "Sc in a cycle": [0, 0, 0, 0, 0, 0, 0], "Al in a cycle": [0, 0, 0, -0.016, 0.0077, 0.024, 3.3], "Sc from the precursor alone, with no sink for its carbon": [0, 0, 0, 0, 0, 0.014, 0.023], "the same if its residues can form solids": [0, 0, 0, 0, 0, 0.026, 0.12], "Sc from the precursor alone, if its residues can form solids, and its carbon graphite, with no barrier": [0, 0, 0, 0, 0, 0.046, 0.63], "atoms from Al(CH3)3 alone, in one dose after a long exposure of the clean face": [0, 0, 0, 0, 0, 0.17, 0.76], "still_changing_in_the_last_cycle": "325 to 350 °C", "where_the_film_loses_almost_only_Al,_which_can't_last": "50 to 75 and 250 to 275 °C", "C left in broken ligands by its first dose": [1.7, 9.8, 13, 14, 15, 15, 12], "at_375_°C_where_the_cycles_give_no_growth": {"left_on_each_nm2": {"Al*": 14, "C2*": 4.1, "cyclo[CCCHCHCH]*": 0.85, "CCHCHCC*": 0.6}}}, "RPBE": {"outcomes": {"50 to 75 °C": "no growth of Al3Sc", "100 to 300 °C": "no growth of Al3Sc, with solid C favoured", "325 °C": "no growth of Al3Sc", "350 °C": "the cycles deposit an excess of the co-reactant's metal", "375 to 650 °C": "the cycles deposit an excess of the co-reactant's metal; the co-reactant by itself, from the clean face, goes on depositing its own metal"}, "°C": [100, 150, 200, 250, 300, 350, 400], "Sc in a cycle": [0, 0, 0, 0, 0, 0, 0], "Al in a cycle": [0, -0.032, 0, 0, 0.32, 1.1, 1.9], "Sc from the precursor alone, with no sink for its carbon": [0, 0, 0, 0, 0, 0, 0], "Sc from the precursor alone, if its residues can form solids, and its carbon graphite, with no barrier": [0, 0, 0, 0, 0, 0, 0], "atoms from Al(CH3)3 alone, in one dose after a long exposure of the clean face": [0, -0.019, 0, 0, 0.039, 0.026, 1.9], "where_the_film_loses_almost_only_Al,_which_can't_last": "125 to 175 °C", "C left in broken ligands by its first dose": [0, 0, 0, 0, 0, 0, 0], "at_325_°C_where_the_cycles_give_no_growth": {"left_on_each_nm2": {"Al*": 14, "C*": 0.87}}}, "rev-vdW-DF2, if every adsorbate crowds every other": {"50 to 75 °C": "no growth of Al3Sc, with solid ScH2 favoured", "100 to 375 °C": "no growth of Al3Sc, with solid C favoured", "400 °C": "no growth of Al3Sc, with solid C favoured; the precursor by itself deposits more if its residues can form Sc2C3", "425 °C": "no growth of Al3Sc, with solid C favoured; the co-reactant by itself, from the clean face, goes on depositing its own metal; the precursor by itself deposits more if its residues can form Sc2C3", "450 to 525 °C": "the cycles deposit an excess of the co-reactant's metal, with solid C favoured; the co-reactant by itself, from the clean face, goes on depositing its own metal; the precursor by itself deposits more if its residues can form Sc2C3", "550 to 650 °C": "the cycles deposit an excess of the co-reactant's metal; the co-reactant by itself, from the clean face, goes on depositing its own metal; the precursor by itself deposits more if its residues can form Sc2C3"}}, "one_simulated_cycle": {"about": "Cycle 78 of rev-vdW-DF2's simulation at 400 °C, on each nm². Only the largest amounts are given.", "doses": [{"dose": "Sc(MeCp)3", "gases_given_off_less_taken_up": {"H2(g)": 0.3}, "left_after_its_purge": {"Al*": 14, "C2*": 2.7, "cyclo[CCCHCHCH]*": 1.6, "CCHCHCC*": 0.71, "C*": 0.31}, "change_in_solids": {}}, {"dose": "Al(CH3)3", "gases_given_off_less_taken_up": {"CH3(g)": 11, "Al(CH3)3(g)": -6.8, "AlH(CH3)2(g)": 3.3, "H2(g)": 0.14, "C2H2(g)": 0.037}, "left_after_its_purge": {"Al*": 14, "C2*": 3.1, "CCHCHCC*": 1.9, "Al(CH3)*": 1.9, "cyclo[CCCHCHCH]*": 0.38, "C*": 0.25}, "change_in_solids": {"Al(s)": 1.6}}, {"dose": "H2", "gases_given_off_less_taken_up": {"C2H2(g)": 0.37, "H2(g)": -0.36, "Al(CH3)3(g)": 0.26, "cyclo[C(CH2)CHCHCHCH](g)": 0.13, "C2H4(g)": 0.12, "AlH(CH3)2(g)": 0.0074}, "left_after_its_purge": {"Al*": 14, "C2*": 2.4, "cyclo[CCCHCHCH]*": 2.0, "CCHCHCC*": 0.47, "C*": 0.31}, "change_in_solids": {"Al(s)": 1.6}}]}, "simulated_window_up_to_400_°C": {"rev-vdW-DF2": "none", "r²SCAN+rVV10": "none", "optB88-vdW": "none", "RPBE": "none", "agreement": "No functional has one.", "rev-vdW-DF2, if every adsorbate crowds every other": "none"}}